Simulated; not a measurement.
{"formula": "LaMn2C2", "space_group": "Fddd", "property": "altermagnetism and spin splitting", "method": {"name": "r²SCAN", "program": "dft", "known_error": "Its classing of a given order agreed with a second analysis for all 137 antiferromagnets in our tests, so it is as sure as the calculated order and structure."}, "notes": ["The remaining notes are on the crystal's structure and ground state.", "r²SCAN can give a metal moments that are too large, or that the real one lacks, and can choose the wrong order."], "caution": "The crystal's structure or ground state is in some doubt; see the notes after the results.", "values": {"is_altermagnet": false, "largest_spin_moment_within_a_sphere_μB": 2.24, "best_other_order_less_best_altermagnet_meV_per_magnetic_atom": -135}, "structure": {"origin_choice": 2, "cell": {"a": 6.286, "b": 8.865, "c": 9.366}, "sites": [["La", "8a", 0.125, 0.125, 0.125], ["Mn", "16g", 0.125, 0.125, 0.4916], ["C", "16f", 0.125, 0.4414, 0.125]], "relaxed_in": "r²SCAN", "starting_structure": "a calculated one from the Alexandria database"}, "ground_state": {"method": "r²SCAN", "program": "dft", "energy_above_hull_meV_per_atom": 93, "magnetic_order": "antiferromagnetic"}, "notes_on_the_results": {"notes": ["In the calculated order, spins are opposed in all of the Mn–Mn pairs at 2.50 Å and in all at 2.72 Å. The real crystal's pattern can be another.", "It isn't an altermagnet, since an inversion takes one spin's atoms to the other's, which makes the two spins' bands the same at every k-point. Of the orders that were searched, the best altermagnet lies 135 meV per Mn higher. That compares the best order of each sort on the structure and k-points of the search's rougher runs, and so leaves out what each gains by relaxing.", "The remaining notes are on the crystal's structure and ground state.", "Another structure of this formula, one from OQMD in space group I4/mmm, lies 30 meV per atom below the crystal."]}}